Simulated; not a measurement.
{"material": "P4/mmm TiAl(101) on P6₃/mmc Nb₂AlC(0001)", "family": "joints between two conductors", "design": {"substrate": "Nb2AlC", "film": "TiAl", "fit": 1}, "method": "One abrupt interface between two stoichiometric slabs in vacuum, at 0 K, with the film strained to the substrate. Indices are on the axes of each space group's standard setting. Each crystal was relaxed beforehand in r²SCAN+rVV10 in VASP. The learned potential PET-MAD ranked its faces and endings, and with D3 chose the arrangement, and but for magnetic metals and some other magnets set the film's thinning and inner displacements and each slab's far face, which DFT holds as they are. r²SCAN+rVV10 in our DFT code (PAW, 480 eV, dipole correction) relaxed up to 6 Å on each side of the interface, and the same atoms of each slab alone, for up to three pairs of endings. The values are those of the pair with the highest work of separation less the cost of its two cuts, which is the potential's less what the bare slabs gain in DFT.", "check_against_measurements": {"summary": "The works were compared with published values for 30 pairs. The 6 pairs of solid elements, whose values rest on estimated surface energies, were 0.27 J/m² off (root mean square), but the 24 of a metal on a carbide, nitride or boride, mostly measured as liquid drops and then raised by 28% (the median by which the solid metals' calculated surface energies exceed their liquids' measured surface tensions), were 1.3 J/m² too high on average, and their differences hardly beat predicting none (1.15 against 1.26 J/m²). The work functions of 41 faces, nearly all of elements, were 0.31 eV off, and 0.11 eV too low on average. Works between other compounds, and the distance, are unchecked. About a fifth of the library was added after this comparison: most of its magnets, ordered alloys and semimetals, every crystal of over 24 atoms, and those with Pr, Nd or a noble gas.", "properties": {"work of separation": {"bar": "missed, with an error in a change of 1.18 J/m², against a bar of 0.45 and 1.44 for predicting no change", "least_change_taken_as_resolved": "1.45 J/m²"}, "contact potential": {"bar": "missed, with an error in a change of 0.41 eV, against a bar of 0.30 and 0.82 for predicting no change", "least_change_taken_as_resolved": "0.45 eV"}}}, "warnings": ["Nothing tests how far the two crystals would react in time, or whether this interface could be grown. Other faces, endings or oxygen contents can give very different values."], "substrate": {"formula": "Nb2AlC", "space_group": "P6_3/mmc", "lattice_lengths_A": [3.097, 3.097, 13.922], "face": "(0001)", "cells_in_the_ending": 1, "outer_planes_before_relaxing": "Nb, C at 1.3 Å, Nb at 2.5 Å", "on_the_relaxed_bare_face": "each element's outermost atom lies at a depth of 0.0 Å for Nb, 1.2 Å for C and 4.7 Å for Al", "bare_work_function_eV": 4.83}, "film": {"formula": "TiAl", "space_group": "P4/mmm", "lattice_lengths_A": [2.806, 2.806, 4.061], "face": "(101)", "cells_in_the_ending": 1, "outer_planes_before_relaxing": "TiAl, TiAl at 2.3 Å", "on_the_relaxed_bare_face": "each element's outermost atom lies at a depth of 0.0 Å for Al and 0.1 Å for Ti", "note": "The lattice lengths are the unstrained crystal's, and the bare levels the strained film's.", "bare_work_function_eV": 4.42}, "fit": "8 cells of TiAl(101) on 13 of Nb₂AlC(0001), with [010] along [7-5-20], in 108.0 Å² and 184 atoms; the film is strained by −0.5% and −2.1% in the plane and +0.6% along its normal", "values": {"work_of_separation_J_per_m2": 4.52, "shortest_distance_across_A": 2.66, "contact_potential_eV": -0.41}, "standard_errors": {}, "definitions": {"work_of_separation_J_per_m2": "The energy to part the interface into two relaxed slabs, with the film still strained.", "shortest_distance_across_A": "The shortest distance between an atom of the substrate and one of the film.", "contact_potential_eV": "The film's work function less the substrate's, on the bare faces that join."}, "search": ["the learned potential PET-MAD, with D3's dispersion, relaxed 32 placings of 2 pairs of endings, and has a work of separation of 4.85 J/m² for this one", "Nb₂AlC ends, before relaxing and in one cell of its face, in Nb, C at 1.3 Å, Nb at 2.5 Å", "TiAl ends, before relaxing and in one cell of its face, in TiAl, TiAl at 2.3 Å", "TiAl's (101) is (111) on the fcc-like axes that are often used for it"], "other_endings": [], "bonding": "shortest distance across 2.66 Å (Ti–Nb, the film's atom first); contacts within 1.17 times their covalent radii and 0.7 Å of both atoms' shortest: Ti–Nb 16.7 per nm² at 2.66–3.42 Å, Al–Nb 19.5 per nm² at 2.67–3.33 Å", "structure": {"cell_A": [[-3.097, 10.727, 0.0], [-7.741, -8.045, 0.0], [0.0, 0.0, 38.4]], "symbols": "Al Nb C Nb Al Nb C Nb Al Nb C Nb Al Nb C Nb Al Nb C Nb Al Nb C Nb Al Nb C Nb Al Nb C Nb Al Nb C Nb Al Nb C Nb Al Nb C Nb Al Nb C Nb Al Nb C Nb Al Nb C Nb Al Nb C Nb Al Nb C Nb Al Nb C Nb Al Nb C Nb Al Nb C Nb Al Nb C Nb Al Nb C Nb Al Nb C Nb Al Nb C Nb Al Nb C Nb Al Nb C Nb Al Nb C Nb Ti Al Ti Al Ti Al Ti Al Ti Al Ti Al Ti Al Ti Al Ti Al Ti Al Ti Al Ti Al Ti Al Ti Al Ti Al Ti Al Ti Al Ti Al Ti Al Ti Al Ti Al Ti Al Ti Al Ti Al Ti Al Ti Al Ti Al Ti Al Ti Al Ti Al Ti Al Ti Al Ti Al Ti Al Ti Al Ti Al Ti Al Ti Al Ti Al Ti Al", "substrate_atoms": 104, "positions_from_the_learned_potential_A": [[-6.19, -3.58, 7.49], [-4.65, -4.47, 9.7], [-6.19, -5.36, 10.94], [-6.19, -3.58, 12.19], [-4.64, -4.47, 14.42], [-6.21, -3.56, 16.67], [-6.18, -5.36, 17.92], [-4.6, -4.44, 19.1], [-7.74, -0.9, 7.49], [-6.19, -1.79, 9.7], [-7.74, -2.68, 10.94], [-7.74, -0.89, 12.19], [-6.19, -1.79, 14.42], [-7.75, -0.9, 16.67], [-7.75, -2.65, 17.97], [-6.18, -1.71, 19.16], [-9.29, 1.79, 7.49], [-7.74, 0.89, 9.7], [-9.29, 0.0, 10.94], [-9.29, 1.79, 12.19], [-7.74, 0.89, 14.42], [-9.3, 1.77, 16.66], [-9.3, -0.0, 17.92], [-7.77, 0.92, 19.16], [-4.64, -0.9, 7.49], [-3.1, -1.79, 9.7], [-4.65, -2.68, 10.94], [-4.64, -0.89, 12.19], [-3.1, -1.79, 14.42], [-4.64, -0.87, 16.66], [-4.66, -2.65, 17.91], [-3.09, -1.77, 19.14], [-6.19, 1.79, 7.49], [-4.65, 0.89, 9.7], [-6.19, 0.0, 10.94], [-6.19, 1.79, 12.19], [-4.64, 0.89, 14.42], [-6.19, 1.78, 16.66], [-6.21, 0.02, 17.92], [-4.62, 0.89, 19.18], [-7.74, 4.47, 7.49], [-6.19, 3.57, 9.7], [-7.74, 2.68, 10.94], [-7.74, 4.47, 12.19], [-6.19, 3.58, 14.42], [-7.76, 4.47, 16.65], [-7.75, 2.68, 17.87], [-6.19, 3.55, 19.1], [-3.09, 1.79, 7.49], [-1.55, 0.89, 9.7], [-3.1, 0.0, 10.94], [-3.1, 1.79, 12.19], [-1.55, 0.89, 14.42], [-3.06, 1.79, 16.66], [-3.08, 0.01, 17.91], [-1.5, 0.85, 19.17], [-4.64, 4.47, 7.49], [-3.1, 3.57, 9.7], [-4.65, 2.68, 10.94], [-4.64, 4.47, 12.19], [-3.1, 3.58, 14.42], [-4.63, 4.46, 16.64], [-4.63, 2.66, 17.89], [-3.1, 3.5, 19.16], [-6.19, 7.15, 7.49], [-4.65, 6.26, 9.7], [-6.19, 5.36, 10.94], [-6.19, 7.15, 12.19], [-4.64, 6.26, 14.42], [-6.2, 7.17, 16.64], [-6.2, 5.35, 17.85], [-4.71, 6.22, 19.11], [-7.74, -6.26, 7.49], [-9.29, 3.57, 9.7], [-0.0, 0.0, 10.94], [-7.74, -6.26, 12.19], [-9.29, 3.58, 14.42], [-7.73, -6.25, 16.67], [-10.81, 2.68, 17.92], [-9.25, 3.57, 19.17], [-1.54, 4.47, 7.49], [-7.74, -4.47, 9.7], [-1.55, 2.68, 10.94], [-1.55, 4.47, 12.19], [-7.74, -4.47, 14.42], [-1.54, 4.46, 16.68], [-1.5, 2.68, 17.97], [-7.66, -4.45, 19.17], [-3.09, 7.15, 7.49], [-9.29, -1.79, 9.7], [-3.1, 5.36, 10.94], [-3.1, 7.15, 12.19], [-9.29, -1.79, 14.42], [-3.1, 7.12, 16.66], [-3.12, 5.31, 17.94], [-9.37, -1.78, 19.13], [-1.54, -0.9, 7.49], [-3.1, 8.94, 9.7], [-4.65, 8.05, 10.94], [-1.55, -0.89, 12.19], [-3.1, 8.94, 14.42], [-1.53, -0.9, 16.65], [-4.66, 8.03, 17.9], [-3.13, 8.92, 19.15], [-3.35, 8.46, 30.78], [-5.27, 6.45, 30.91], [-3.37, -3.17, 28.49], [-3.76, 6.89, 28.51], [-4.94, 7.99, 26.19], [-2.23, 7.32, 26.19], [-3.41, 8.47, 23.85], [-5.32, 6.43, 23.87], [-3.43, -3.26, 21.53], [-3.67, 6.98, 21.49], [-2.57, 5.77, 30.78], [-4.49, 3.77, 30.91], [-5.69, 4.87, 28.49], [-2.98, 4.2, 28.51], [-4.17, 5.31, 26.19], [-1.46, 4.64, 26.19], [-2.62, 5.79, 23.9], [-4.59, 3.76, 23.9], [-5.78, 4.93, 21.55], [-3.09, 4.37, 21.68], [-5.67, -0.93, 30.78], [-7.59, -2.94, 30.91], [-8.79, -1.83, 28.49], [-6.08, -2.5, 28.51], [-7.26, -1.39, 26.19], [-4.55, -2.06, 26.19], [-5.74, -1.0, 23.87], [-7.66, -2.99, 23.93], [-8.68, -1.85, 21.7], [-6.14, -2.79, 21.6], [-1.8, 3.09, 30.78], [-3.72, 1.09, 30.91], [-4.92, 2.19, 28.49], [-2.21, 1.52, 28.51], [-3.39, 2.63, 26.19], [-0.68, 1.96, 26.19], [-1.9, 3.08, 23.92], [-3.85, 1.05, 23.87], [-5.08, 2.28, 21.59], [-2.48, 1.59, 21.55], [-4.89, -3.61, 30.78], [-6.81, -5.62, 30.91], [-8.01, -4.51, 28.49], [-5.3, -5.18, 28.51], [-6.49, -4.07, 26.19], [-6.88, 5.98, 26.19], [-4.94, -3.69, 23.88], [-6.92, -5.66, 23.9], [-8.29, -4.61, 21.74], [-5.49, -5.34, 21.52], [-1.02, 0.41, 30.78], [-2.94, -1.6, 30.91], [-4.14, -0.49, 28.49], [-1.43, -1.16, 28.51], [-2.62, -0.05, 26.19], [-3.01, 10.0, 26.19], [-1.15, 0.4, 23.86], [-3.03, -1.64, 23.87], [-4.21, -0.6, 21.56], [-1.53, -1.16, 21.44], [-7.22, 4.43, 30.78], [-9.14, 2.43, 30.91], [-7.24, -7.19, 28.49], [-7.63, 2.86, 28.51], [-8.81, 3.97, 26.19], [-6.1, 3.3, 26.19], [-7.28, 4.39, 23.87], [-9.25, 2.42, 23.88], [-7.45, -7.25, 21.62], [-7.7, 2.85, 21.44], [-6.44, 1.75, 30.78], [-8.36, -0.25, 30.91], [-9.56, 0.85, 28.49], [-6.85, 0.18, 28.51], [-8.04, 1.29, 26.19], [-5.33, 0.62, 26.19], [-6.54, 1.72, 23.86], [-8.44, -0.27, 23.91], [-9.5, 0.84, 21.61], [-6.78, 0.09, 21.52]], "relaxed_positions_A": [[-6.19, -3.58, 7.49], [-4.65, -4.47, 9.7], [-6.19, -5.36, 10.94], [-6.19, -3.58, 12.19], [-4.64, -4.47, 14.42], [-6.21, -3.55, 16.67], [-6.18, -5.35, 17.92], [-4.61, -4.44, 19.11], [-7.74, -0.9, 7.49], [-6.19, -1.79, 9.7], [-7.74, -2.68, 10.94], [-7.74, -0.89, 12.19], [-6.19, -1.79, 14.42], [-7.75, -0.89, 16.67], [-7.75, -2.65, 17.96], [-6.19, -1.72, 19.16], [-9.29, 1.79, 7.49], [-7.74, 0.89, 9.7], [-9.29, 0.0, 10.94], [-9.29, 1.79, 12.19], [-7.74, 0.89, 14.42], [-9.29, 1.79, 16.67], [-9.31, 0.0, 17.92], [-7.77, 0.92, 19.17], [-4.64, -0.9, 7.49], [-3.1, -1.79, 9.7], [-4.65, -2.68, 10.94], [-4.64, -0.89, 12.19], [-3.1, -1.79, 14.42], [-4.64, -0.87, 16.66], [-4.66, -2.65, 17.91], [-3.1, -1.77, 19.14], [-6.19, 1.79, 7.49], [-4.65, 0.89, 9.7], [-6.19, 0.0, 10.94], [-6.19, 1.79, 12.19], [-4.64, 0.89, 14.42], [-6.19, 1.79, 16.66], [-6.21, 0.03, 17.92], [-4.62, 0.88, 19.19], [-7.74, 4.47, 7.49], [-6.19, 3.57, 9.7], [-7.74, 2.68, 10.94], [-7.74, 4.47, 12.19], [-6.19, 3.58, 14.42], [-7.76, 4.48, 16.65], [-7.74, 2.68, 17.88], [-6.19, 3.54, 19.1], [-3.09, 1.79, 7.49], [-1.55, 0.89, 9.7], [-3.1, 0.0, 10.94], [-3.1, 1.79, 12.19], [-1.55, 0.89, 14.42], [-3.07, 1.79, 16.67], [-3.08, 0.01, 17.9], [-1.51, 0.84, 19.17], [-4.64, 4.47, 7.49], [-3.1, 3.57, 9.7], [-4.65, 2.68, 10.94], [-4.64, 4.47, 12.19], [-3.1, 3.58, 14.42], [-4.64, 4.47, 16.64], [-4.65, 2.66, 17.89], [-3.12, 3.49, 19.17], [-6.19, 7.15, 7.49], [-4.65, 6.26, 9.7], [-6.19, 5.36, 10.94], [-6.19, 7.15, 12.19], [-4.64, 6.26, 14.42], [-6.2, 7.17, 16.64], [-6.2, 5.35, 17.86], [-4.71, 6.23, 19.11], [-7.74, -6.26, 7.49], [-9.29, 3.57, 9.7], [-0.0, 0.0, 10.94], [-7.74, -6.26, 12.19], [-9.29, 3.58, 14.42], [-7.73, -6.25, 16.68], [-10.82, 2.68, 17.93], [-9.25, 3.58, 19.19], [-1.54, 4.47, 7.49], [-7.74, -4.47, 9.7], [-1.55, 2.68, 10.94], [-1.55, 4.47, 12.19], [-7.74, -4.47, 14.42], [-1.54, 4.46, 16.7], [-1.51, 2.68, 17.97], [-7.65, -4.44, 19.2], [-3.09, 7.15, 7.49], [-9.29, -1.79, 9.7], [-3.1, 5.36, 10.94], [-3.1, 7.15, 12.19], [-9.29, -1.79, 14.42], [-3.09, 7.13, 16.66], [-3.12, 5.32, 17.94], [-9.37, -1.77, 19.17], [-1.54, -0.9, 7.49], [-3.1, 8.94, 9.7], [-4.65, 8.05, 10.94], [-1.55, -0.89, 12.19], [-3.1, 8.94, 14.42], [-1.53, -0.89, 16.65], [-4.66, 8.03, 17.89], [-3.13, 8.91, 19.16], [-3.34, 8.45, 30.83], [-5.26, 6.45, 30.96], [-3.37, -3.17, 28.54], [-3.75, 6.88, 28.56], [-4.94, 7.99, 26.24], [-2.23, 7.32, 26.24], [-3.44, 8.45, 23.9], [-5.34, 6.42, 23.92], [-3.42, -3.28, 21.55], [-3.66, 6.96, 21.5], [-2.57, 5.77, 30.83], [-4.49, 3.77, 30.96], [-5.69, 4.87, 28.54], [-2.98, 4.2, 28.56], [-4.16, 5.31, 26.24], [-1.45, 4.64, 26.24], [-2.63, 5.78, 23.94], [-4.6, 3.76, 23.92], [-5.76, 4.93, 21.58], [-3.1, 4.38, 21.69], [-5.66, -0.93, 30.83], [-7.58, -2.94, 30.96], [-8.78, -1.83, 28.54], [-6.08, -2.5, 28.56], [-7.26, -1.4, 26.24], [-4.55, -2.07, 26.24], [-5.78, -1.01, 23.9], [-7.68, -3.01, 23.97], [-8.66, -1.84, 21.74], [-6.12, -2.8, 21.6], [-1.79, 3.09, 30.83], [-3.71, 1.08, 30.96], [-4.91, 2.19, 28.54], [-2.2, 1.52, 28.56], [-3.39, 2.63, 26.24], [-0.68, 1.96, 26.24], [-1.91, 3.06, 23.96], [-3.87, 1.04, 23.9], [-5.08, 2.29, 21.6], [-2.49, 1.58, 21.56], [-4.89, -3.61, 30.83], [-6.81, -5.62, 30.96], [-8.01, -4.51, 28.54], [-5.3, -5.18, 28.56], [-6.49, -4.08, 26.24], [-6.87, 5.98, 26.24], [-4.97, -3.7, 23.93], [-6.93, -5.68, 23.93], [-8.29, -4.6, 21.77], [-5.48, -5.35, 21.55], [-1.02, 0.41, 30.83], [-2.94, -1.6, 30.96], [-4.14, -0.49, 28.54], [-1.43, -1.16, 28.56], [-2.62, -0.06, 26.24], [-3.0, 10.0, 26.24], [-1.17, 0.38, 23.9], [-3.05, -1.65, 23.91], [-4.22, -0.61, 21.59], [-1.53, -1.17, 21.46], [-7.21, 4.43, 30.83], [-9.13, 2.42, 30.96], [-7.24, -7.2, 28.54], [-7.62, 2.86, 28.56], [-8.81, 3.97, 26.24], [-6.1, 3.3, 26.24], [-7.3, 4.39, 23.92], [-9.26, 2.41, 23.92], [-7.46, -7.27, 21.65], [-7.71, 2.85, 21.47], [-6.44, 1.75, 30.83], [-8.36, -0.26, 30.96], [-9.56, 0.85, 28.54], [-6.85, 0.18, 28.56], [-8.03, 1.29, 26.24], [-5.32, 0.62, 26.24], [-6.57, 1.72, 23.9], [-8.45, -0.28, 23.96], [-9.49, 0.83, 21.65], [-6.79, 0.11, 21.54]], "largest_force_eV_per_A": 0.018}, "run_times": ["structure search with the learned potential PET-MAD and D3 (184 atoms): 183 s on 16 vCPUs (AMD EPYC).", "r²SCAN+rVV10 relaxation of a slab in our DFT code, 3 runs (80 to 184 atoms): 60 to 522 s each on 16 vCPUs (Intel Xeon).", "r²SCAN+rVV10 single point of a slab in our DFT code (184 atoms): 304 s on 60 vCPUs (Intel Xeon).", "r²SCAN+rVV10 single point of a slab in our DFT code, 2 runs (80 to 104 atoms): 160 to 212 s each on 16 vCPUs (Intel Xeon)."]}